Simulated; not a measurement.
{"formula": "Hf2CuAl3", "space_group": "R-3m", "property": "orbital make-up of the electronic states", "method": {"name": "r²SCAN, with Löwdin's projections of the states", "program": "our DFT code", "known_error": "In our tests on 61 crystals, our DFT code and VASP agreed within 0.05 eV on a centre and 1 point on a share nine times in ten, but another choice of orbitals often changes a share by 10 to 60% of itself, and typically moves a centre by 0.1 eV, or by 0.3 for an early metal's d and 0.7 for a metal's p."}, "notes": ["Our DFT code projects the states on free atoms' orbitals, made orthogonal by Löwdin's method, and our own script averages over energy, so counts and shares are approximate.", "A shell's centre is the mean energy of the middle 80% of its filled states, over all its element's atoms, and its marks are the means around their 10% and 90% points. Its count includes its share of the bonds, so a formally empty shell has one too.", "Energies are from the Fermi level, and states are counted down to −12 eV, or −17 for Hf 5d and Al 3p. A shell may have gaps between its marks, so its centre is a mean and needn't be a level. Weight in a distant band can pull a mark far out, and the centre too.", "Densities of states are of both spins, and are converged to about 5%, except beside narrow peaks and in dips. Those at the Fermi level are averaged over about 0.1 eV, so beside a steep edge they take in its tail.", "The rest of the states lies in shells that aren't named, such as most elements' outer s, or in no orbital, as between the atoms. Most metals' empty p shells aren't projected on, so their neighbours' counts and shares take in part of that weight.", "These states are calculated without spin–orbit coupling, which would split Hf 5d."], "caution": "The crystal's structure or ground state is in some doubt; see the notes after the results.", "values": {"filled_shells": {"Hf 5d": {"electrons_per_atom": 3.2, "centre_eV": -1.77, "lower_mark_eV": -5.2, "upper_mark_eV": -0.2}, "Cu 3d": {"electrons_per_atom": 9.7, "centre_eV": -3.58, "lower_mark_eV": -4.3, "upper_mark_eV": -2.4}, "Al 3p": {"electrons_per_atom": 2.4, "centre_eV": -3.46, "lower_mark_eV": -7.4, "upper_mark_eV": -0.8}}, "states_at_the_fermi_level_per_eV_per_atom": 0.58, "mean_states_per_eV_per_atom_in_ranges_from_the_fermi_level": {"−1.5 to 0 eV": 0.64, "−0.3 to 0 eV": 0.71, "0 to 0.3 eV": 0.53, "0 to 1.5 eV": 0.34}, "shares_at_the_fermi_level_percent": {"Hf 5d": 69, "Al 3p": 16, "Cu 3d": 4, "the rest": 11}, "states_at_the_fermi_level_per_eV_per_atom_of_its_element": {"Hf 5d": 1.2, "Cu 3d": 0.13, "Al 3p": 0.19}}, "structure": {"cell": {"a": 5.243, "c": 12.404}, "sites": [["Hf", "6c", 0, 0, 0.3752], ["Cu", "3a", 0, 0, 0], ["Al", "9d", 0.5, 0, 0.5]], "relaxed_in": "r²SCAN", "starting_structure": "a calculated one from the Materials Project"}, "ground_state": {"method": "r²SCAN", "program": "our DFT code", "energy_above_hull_meV_per_atom": 0, "magnetic_order": "ferromagnetic", "kind_of_order_is_decided_in_this_method": false}, "notes_on_the_results": {"notes": ["Within 1.5 eV of the Fermi level the density of states, per eV and atom and averaged over about 0.1 eV, is highest (0.80) at −0.35 eV. It stays above half of that from −2.93 to +0.38 eV, which reaches beyond those 1.5 eV. Within 1.5 eV of the Fermi level it is lowest (0.19) at +0.95 eV.", "The remaining notes are on the crystal's structure and ground state.", "The magnetic order is undecided, since the lowest states are too close to rank with confidence. DFT often gives a metal weak moments that the real one lacks, so this one's may not be real."]}, "run_times": {"this_property": ["Our DFT code, r²SCAN single point with density of states (6 atoms, 8×8×8 k-mesh, 16×16×16 k-mesh for the density of states, spin-polarised): 29 s on 16 vCPUs (AMD EPYC)."]}}